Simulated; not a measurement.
{"property": "core-level binding energies and their shifts (XPS)", "surface": "Ru(0001), with a full layer of H in fcc hollows", "species": "CO (carbon monoxide), adsorbed whole. Its C is bonded to 1 Ru of the surface.", "structure_from": "r²SCAN+rVV10 in our DFT code relaxed it, after a search with a learned potential. It's the lowest structure found in which the adsorbate stays whole, and its reactions, which may lead lower, weren't searched for. In that functional it lies at -0.90 eV from the clean slab and the free adsorbate.", "series": ["Core levels after adsorption of light diatomic gases on Ru(0001), with a full layer of H in fcc hollows, changing the molecule", "Core levels after adsorption of CO on Ru(0001), changing how the surface is ended"], "slab": "The slab was cut from the bulk crystal, with 4 atomic layers. The lowest 2 are held at the bulk's places. Here its cell has 64 Ru, 16 H, C and O in all, on 1.01 nm², which makes 0.99 of the added species per nm².", "definition": "A binding energy is the energy that takes one electron out of that atom's core shell, with the other electrons relaxed and the nuclei held, as in the main line of an X-ray photoelectron spectrum (XPS). It counts from the Fermi level. For a shift from a gas, the clean face's work function is added. A shift is this line less the other, so that a positive one is a higher binding energy. Its initial-state part is the change in the depth of the shell's Kohn–Sham level without a hole, and its final-state part is the rest, which is negative where the hole is better screened. Satellites, multiplets and vibrations are left out.", "method": "Plane-wave PAW DFT in VASP 6.6.1, in r²SCAN, RPBE and PBEsol, all on that one structure, with a cutoff of 450 eV, real-space projectors, Gaussian smearing of 0.15 eV, a shifted 3×3 mesh, and the Coulomb kernel cut off across the vacuum. The PAW files are Ru, H, C and O. Each energy is the difference of two self-consistent total energies, with and without the hole (ΔSCF). The hole is spherical and has no spin, and the rest of the core is frozen. The runs have no spin. The electron goes to the Fermi level. Our own classical correction, for a charge and its mirror image with the calculated dipole, takes out the repulsion of the hole's periodic images. Charges are Bader's, from critic2, and count the hole's own. They're only a rough guide to a shift, since a hole makes its atom's basin swell, and the border between two atoms of one element moves easily. So a species' gain of Bader electrons overstates what the hole draws from the slab, most of all where its atom is bonded to the surface. A bond here is a distance within about 0.4 Å of the sum of two covalent radii.", "scale": "The calculation gives only differences, so each functional is made to match one measured line of each element, which no shift depends on: C 1s at 290.84 eV in CH4 gas (as given by Wang and Chong, 2025); O 1s at 539.9 eV in H2O gas (as given by Ozaki et al., 2016); Ru 3d5/2 at 280 eV from the Fermi level in ruthenium (as given by the X-Ray Data Booklet).", "known_errors": "Our lab check was on faces of metals, clean and with atoms or small molecules. r²SCAN missed 19 measured shifts of the substrate's own top atoms by 0.07 eV on average, or 20% of their mean size (RPBE by 0.06 eV and PBEsol by 0.06 eV), and by 0.1 at most, and had the right sign in 15 of the 15 of 0.2 eV or more. It missed 34 binding energies by 0.20 eV on average, or 0.05% (RPBE by 0.26 eV and PBEsol by 0.27 eV), and by 0.7 at most. In a change of those from one species or surface to another it missed by 0.29 eV, or 23% of the changes' mean size. That met our own marks. On the molecules by which we chose the PAW files, r²SCAN's shifts differed on average from those of all-electron PySCF, whose whole core relaxes, by 0.05 eV for C (1%; 10 molecules; 0.03 eV in the final-state part alone), 0.03 eV for O (2%; 8 molecules; 0.05 eV in the final-state part alone) and 0.34 eV for Ru (5%; 3 molecules; 0.07 eV in the final-state part alone). In tests on Al, Cu or Ru, a line moved by 0.02 eV on average and 0.07 at most with the holes twice as far apart, at the same coverage (6 holes, in PBEsol); by 0.01 eV on average and 0.02 at most with a finer k-mesh (6 holes, in PBEsol); by 0.04 eV on average and 0.14 at most with a cutoff of 600 eV and exact projectors (6 holes, in r²SCAN). At the top of a tall species the holes' distance moved one by 0.11 eV. No thicker slab of a metal was tested. No shift of a surface species from a free molecule was checked against measurements, and such a one also has the error of the face's vacuum level. The lines are for this coverage, and include the field of the species in the other cells. In three PBEsol tests outside metals, a quarter of the coverage moved a line by 0.14 to 0.37 eV, or 14 to 27% of the species' change to the vacuum level. A line also depends on its structure: bonds 0.02 Å shorter moved one molecule's Hf 4f by 0.22 eV.", "substrate": {"about": "Its own lines are of a hole in a supercell of 96 atoms of the bulk crystal, at the slab's calculated lattice. The scales' crystals have lattices of their own, so even a pure metal's line can differ a little from the one that sets its scale.", "binding_energy_eV": {"Ru 3d5/2": {"r²SCAN": 279.99, "RPBE": 280.0, "PBEsol": 279.99}}, "clean_face's_work_function_eV": {"r²SCAN": 5.0, "RPBE": 4.84, "PBEsol": 5.03}, "work_function_with_the_species_in_r²SCAN_eV": 5.15}, "lines": [{"line": "C 1s", "atom": "C1", "which_is": "C in CO, bonded to O, and to Ru of the surface", "atoms_like_it_with_itself": 1, "bond_lengths_ang": {"O": [1.15], "surface Ru": [1.85]}, "height_over_the_clean_face's_outermost_heavy_atom_ang": 2.3, "binding_energy_eV": {"r²SCAN": 286.08, "RPBE": 285.89, "PBEsol": 286.07}, "shifts": [{"from": "free CO's C bonded to O", "eV": {"r²SCAN": -5.26, "RPBE": -5.39, "PBEsol": -5.29}, "initial-state_part_in_r²SCAN_eV": 0.65, "final-state_part_in_r²SCAN_eV": -5.91}], "in_r²SCAN": {"bader_charge_without_and_with_the_hole_e": [1.0, 0.32], "species'_gain_of_bader_electrons_with_the_hole": 1.07, "correction_for_the_hole's_images_already_included_eV": 0.0}}, {"line": "O 1s", "atom": "O2", "which_is": "O in CO, bonded to C", "atoms_like_it_with_itself": 1, "bond_lengths_ang": {"C": [1.15]}, "height_over_the_clean_face's_outermost_heavy_atom_ang": 3.5, "binding_energy_eV": {"r²SCAN": 532.4, "RPBE": 532.32, "PBEsol": 532.38}, "shifts": [{"from": "free CO's O bonded to C", "eV": {"r²SCAN": -5.25, "RPBE": -5.39, "PBEsol": -5.34}, "initial-state_part_in_r²SCAN_eV": -0.59, "final-state_part_in_r²SCAN_eV": -4.66}], "in_r²SCAN": {"bader_charge_without_and_with_the_hole_e": [-1.12, -0.71], "species'_gain_of_bader_electrons_with_the_hole": 0.87, "correction_for_the_hole's_images_already_included_eV": -0.04}}, {"line": "Ru 3d5/2", "atom": "Ru3", "which_is": "surface Ru bonded to 3 H and 9 Ru, and to C of the species", "atoms_like_it_with_itself": 1, "bond_lengths_ang": {"H": [1.82, 1.82, 1.82], "Ru": "2.76 to 3.01", "species C": [1.85]}, "height_over_the_clean_face's_outermost_heavy_atom_ang": 0.5, "binding_energy_eV": {"r²SCAN": 280.31, "RPBE": 280.29, "PBEsol": 280.23}, "shifts": [{"from": "the substrate's own line", "eV": {"r²SCAN": 0.32, "RPBE": 0.29, "PBEsol": 0.24}, "initial-state_part_in_r²SCAN_eV": 0.05, "final-state_part_in_r²SCAN_eV": 0.27}], "in_r²SCAN": {"bader_charge_without_and_with_the_hole_e": [0.34, 0.01], "correction_for_the_hole's_images_already_included_eV": 0.0}}], "agreement_of_the_functionals": {"shifts_whose_sign_they_agree_on": 3, "shifts_whose_sign_they_disagree_on": 0, "their_mean_span": "0.12 eV, or 3% of the shifts' mean size"}, "clean_face's_top_atoms'_binding_energies_in_r²SCAN_eV": ["Ru bonded to 3 H and 9 Ru, 0.0 Å deep: 279.77", "Ru bonded to 12 Ru, 2.1 Å deep: 280.10"], "structure": {"about": "In Å, with z along the outward normal. The atoms with lines are numbered, and the rest of the species and the slab's nearest atoms follow.", "cell_ang": [[10.788, 0.0, 0.0], [-5.394, 9.343, 0.0], [0.0, 0.0, 20.0]], "atoms": ["C1 0.00 0.00 0.00", "O2 0.00 0.00 1.15", "Ru3 0.01 -0.01 -1.84", "H -1.49 -0.87 -1.28", "H 0.01 1.73 -1.28", "H 1.50 -0.87 -1.27", "Ru 1.36 -2.36 -2.34", "Ru 2.72 0.00 -2.34", "Ru 1.37 2.35 -2.33", "Ru -1.35 -2.36 -2.33", "Ru -1.35 2.35 -2.34", "Ru -2.71 -0.01 -2.34", "Ru -1.33 0.77 -4.43", "Ru 0.01 -1.54 -4.43", "Ru 1.34 0.77 -4.43", "H -2.70 1.56 -1.30", "H 0.01 -3.13 -1.29", "H 2.71 1.56 -1.29"]}, "run_times": ["the ground state of a slab in VASP, in PBEsol and then RPBE and then r²SCAN (82 atoms): 1,252 s on 16 vCPUs (Intel Xeon).", "a core hole of a slab in VASP, in PBEsol and then RPBE and then r²SCAN, 3 runs (82 atoms): 1,065 to 1,527 s each on 16 vCPUs (AMD EPYC)."]}